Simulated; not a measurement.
{"formula": "C7H7NO3S", "space_group": "P-1", "property": "band gap under pressure", "method": {"name": "r²SCAN+rVV10, from cells of slightly less and more volume with the shape and atoms relaxed, at 0 K", "program": "dft", "known_error": "In our tests of r²SCAN on nine mostly stiff crystals without moments, the gap's dE/d ln V was on average 1.0 eV from the measured one and its dE/dP 7 meV per GPa, though a soft crystal's error per GPa can be many times that."}, "notes": ["Its molecules, chains or layers are only weakly bound to one another, so the modulus, and any slope per GPa, is rough."], "caution": "The crystal's structure or ground state is in some doubt; see the notes after the results.", "values": {"gap_slope_with_pressure_meV_per_GPa": -111, "gap_slope_with_log_volume_eV": 1.54, "least_direct_gap_slope_with_log_volume_eV": 1.42, "hydrostatic_bulk_modulus_GPa": 13.9}, "structure": {"cell": {"a": 6.056, "b": 7.651, "c": 7.927, "alpha": 85.16, "beta": 88.26, "gamma": 86.58}, "sites": [["C", "2i", 0.073, 0.2441, 0.2687], ["C", "2i", 0.0889, 0.2907, 0.5619], ["C", "2i", 0.1135, 0.7826, 0.4025], ["C", "2i", 0.1314, 0.8279, 0.697], ["C", "2i", 0.1842, 0.3055, 0.3996], ["C", "2i", 0.2245, 0.8428, 0.5345], ["C", "2i", 0.3738, 0.7083, 0.9644], ["H", "2i", 0.1449, 0.2505, 0.1415], ["H", "2i", 0.1828, 0.7935, 0.2751], ["H", "2i", 0.2324, 0.6355, 0.0124], ["H", "2i", 0.342, 0.3641, 0.3795], ["H", "2i", 0.3813, 0.9021, 0.5101], ["H", "2i", 0.4686, 0.6354, 0.8718], ["H", "2i", 0.4749, 0.7397, 0.0677], ["O", "2i", 0.1234, 0.3422, 0.8425], ["O", "2i", 0.3842, 0.4216, 0.6645], ["O", "2i", 0.4655, 0.0063, 0.7841], ["N", "2i", 0.2071, 0.3556, 0.6989], ["S", "2i", 0.2713, 0.9165, 0.8648]], "relaxed_in": "r²SCAN+rVV10", "starting_structure": "a measured one from the Crystallography Open Database"}, "ground_state": {"method": "r²SCAN+rVV10", "program": "dft", "energy_above_hull_meV_per_atom": 417, "band_gap_eV": 1.91, "magnetic_order": "none"}, "notes_on_the_results": {"notes": ["With 2% less and more volume (steps of 0.02 in ln V), and the shape and atoms relaxed, the pressure changes by +0.30 and −0.25 GPa, which is a bulk modulus of 13.9 GPa. Each 1% of volume changes a by 0.23%, b by 0.50% and c by 0.26%, and the angles too.", "The r²SCAN+rVV10 gap changes by −31 meV when squeezed and by +31 meV when stretched, so dE/d ln V is 1.54 eV and dE/dP is −110.9 meV per GPa.", "The least direct gap changes by −28 meV when squeezed and by +28 meV when stretched, so its dE/d ln V is 1.42 eV and its dE/dP is −102.3 meV per GPa.", "The remaining notes are on the crystal's structure and ground state.", "In our tests on crystals of molecules, so narrow a gap in r²SCAN+rVV10 was typically 25 to 40% narrower than HSE06's, which may itself be too narrow."]}, "run_times": {"this_property": ["r²SCAN+rVV10 relaxation in a fixed cell, 11 runs (38 atoms, 108 k-points): from 12 s (1 step) to 2.1 min (9 steps) on 16 vCPUs, summing to 8.7 min.", "r²SCAN+rVV10 single point with band energies, 3 runs (38 atoms, 36 k-points): from 9 s to 25 s (both of those: bands at 81 k-points) on 16 vCPUs, summing to 43 s.", "Together these used 2.5 vCPU-hours."]}}